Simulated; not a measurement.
{"formula": "Mg3CdO4", "space_group": "Cmmm", "property": "lattice thermal conductivity", "of": {"temperature_K": 300}, "method": {"name": "the phonons' Boltzmann equation with three-phonon, four-phonon and isotope scattering, and wave-like tunnelling between branches, on forces from r²SCAN", "program": "The DFT code, phono3py 4.13 and FourPhonon 1.3, with our own scripts for the force constants", "known_error": "In our test of r²SCAN near 300 K on 44 crystals that are bonded in three dimensions, it lay typically 13% above single crystals' measured values and 50% above polycrystals', and one in ten was off by a factor of 2."}, "notes": ["Mg and Cd are ordered here on sites with like surroundings, over which a real sample may mix them at random. The conductivity is the ordered model's. Scattering by disorder is left out, so the disordered alloy's may be several times lower, above all where it mixes unlike masses.", "The conductivity is a mean over directions, for the perfect lattice as it is at 0 K, whether or not that survives to this temperature.", "The force constants were fitted to the forces in 140 randomly displaced supercells, with Born charges found by perturbation theory with r²SCAN.", "The strongest bonds set the cubic forces' share, which says little of a loosely held atom.", "The carriers' medians are weighted by the heat that each mode carries, and that of the free path needn't be the product of the other two. These medians follow whichever modes still carry the heat, so more scattering can raise them.", "Branches are counted from the lowest at each wavevector.", "The phonons' mesh has 1,530 wavevectors, and a listed mode's share of the heat is that of all its equivalent wavevectors together. The modes nearest Γ also stand for the longer waves that the mesh misses, so their shares, and those of the lowest frequencies, depend on the mesh.", "Tunnelling between branches is in the conductivity, and is left out of the shares of the heat and of the medians.", "An element's sites are numbered in the order in which the structure lists them.", "Wavevectors q are in the reciprocal axes of the conventional cell.", "The remaining notes are on the crystal's structure and ground state.", "The gap in r²SCAN is typically 20 to 30% too narrow, by our tests."], "values": {"conductivity_W_per_m_K": 8.8, "conductivity_by_axis_W_per_m_K": {"a": 8.4, "b": 7.3, "c": 11}, "isotopically_pure_conductivity_W_per_m_K": 9.1, "conductivity_in_100_nm_grains_W_per_m_K": 6.1, "conductivity_by_axis_within_one_100_nm_grain_W_per_m_K": {"a": 5.4, "b": 4.9, "c": 8.0}, "frequency_below_which_heat_is_carried_in_100_nm_grains_cm-1": {"50%": 130, "90%": 376}, "percent_of_heat_by_the_lowest_three_branches_in_100_nm_grains": 57, "lattice_thermal_diffusivity_mm2_per_s": 2.8, "isochoric_heat_capacity_MJ_per_m3_K": 3.18, "heat_carriers": {"median_free_path_nm": 23, "median_speed_km_per_s": 3.8, "median_lifetime_ps": 6.6, "percent_of_heat_capacity_that_carries_half_the_heat": 0.92}, "frequency_below_which_heat_is_carried_cm-1": {"50%": 94, "90%": 347}, "percent_of_heat_by_frequency_cm-1": {"0 to 50": 25, "50 to 100": 28, "100 to 150": 17, "150 to 200": 4, "200 to 250": 8, "250 to 300": 5, "300 to 350": 4, "350 to 400": 5, "over 400": 4}, "percent_of_heat_by_branch": {"1": 17, "2": 33, "3": 20, "4": 2, "5": 4, "6": 4, "7 to 24": 20}, "modes_that_carry_the_most_heat": [{"branch": 1, "at": "q = (1/9, 0, 1/17)", "equivalent_wavevectors": 4, "frequency_cm-1": 41, "speed_km_per_s": 4.4, "lifetime_ps": 100, "percent_of_heat": 4.5}, {"branch": 2, "at": "q = (1/9, 1/5, 1/17)", "equivalent_wavevectors": 8, "frequency_cm-1": 53, "speed_km_per_s": 4.3, "lifetime_ps": 43, "percent_of_heat": 3.6}, {"branch": 2, "at": "q = (1/9, 0, 0)", "equivalent_wavevectors": 2, "frequency_cm-1": 28, "speed_km_per_s": 4.7, "lifetime_ps": 120, "percent_of_heat": 3.2}, {"branch": 2, "at": "q = (0, 1/5, 0)", "equivalent_wavevectors": 2, "frequency_cm-1": 35, "speed_km_per_s": 4.5, "lifetime_ps": 82, "percent_of_heat": 2.9}, {"branch": 2, "at": "q = (0, 0, 1/17)", "equivalent_wavevectors": 2, "frequency_cm-1": 30, "speed_km_per_s": 4.7, "lifetime_ps": 93, "percent_of_heat": 2.7}, {"branch": 2, "at": "q = (1/9, 0, 1/17)", "equivalent_wavevectors": 4, "frequency_cm-1": 41, "speed_km_per_s": 4.5, "lifetime_ps": 51, "percent_of_heat": 2.4}, {"branch": 3, "at": "q = (1/9, 0, 0)", "equivalent_wavevectors": 2, "frequency_cm-1": 46, "speed_km_per_s": 7.6, "lifetime_ps": 33, "percent_of_heat": 2.4}, {"branch": 1, "at": "q = (0, 1/5, 0)", "equivalent_wavevectors": 2, "frequency_cm-1": 35, "speed_km_per_s": 4.3, "lifetime_ps": 64, "percent_of_heat": 2.1}], "heat_capacity_weighted_anharmonic_linewidth_percent_of_frequency": 2.2, "cubic_forces_at_classical_thermal_displacements_percent_of_harmonic": 15, "four_phonon_percent_of_heat_carrying_phonons_scattering": 10, "tunnelling_percent_of_conductivity": 6}, "structure": {"cell": {"a": 6.186, "b": 8.719, "c": 3.07}, "sites": [["Mg", "2a", 0, 0, 0], ["Mg", "4f", 0.25, 0.25, 0.5], ["Cd", "2b", 0.5, 0, 0], ["O", "4h", 0.2282, 0, 0.5], ["O", "4i", 0, 0.2402, 0]], "relaxed_in": "r²SCAN", "starting_structure": "a calculated one from the Alexandria database"}, "ground_state": {"method": "r²SCAN", "program": "dft", "energy_above_hull_meV_per_atom": 77, "magnetic_order": "none"}, "notes_on_the_results": {"notes": ["The conductivity would be 14% higher without four-phonon scattering, and 1% lower in the relaxation-time approximation.", "Our own correction for the longest sound waves, which phono3py's mesh samples poorly, gives 12% of the conductivity.", "The grains' walls are taken to scatter every phonon. The conductivity in grains includes 0.50 W/(m K) of tunnelling, which was calculated again with the walls' scattering added to the modes' widths. The values by axis within one grain include tunnelling.", "Tunnelling isn't calculated again for the mean values without four-phonon scattering and with one isotope of each element, but is held at 0.50 W/(m K).", "By the fitted force constants, the lowest optical mode at Γ is 156 cm⁻¹, moving the atoms mostly along c, with 53% of its kinetic energy on Cd, 28% on Mg (19% on Mg2) and 20% on O (17% on O2); and the lowest mode of the waves that double the cell, at q = (1/2, 1/2, 0), is 102 cm⁻¹, moving the atoms mostly along c, with 91% of its kinetic energy on Cd. A mode can be low because its atoms are heavy, so these shares needn't show which atom is held most loosely.", "A separate calculation of its harmonic spectrum, by frozen waves, found no imaginary mode at its own wavevectors."]}, "run_times": {"this_property": ["Drawing of randomly displaced supercells: 1 s on 4 vCPUs (Intel Xeon).", "r²SCAN single point, 142 runs: from 6 s (24 atoms, 2×2×2 k-mesh) to 19 s (40 atoms, 12 k-points) on 4 vCPUs (AMD EPYC), summing to 27 min.", "r²SCAN single point, 2 runs (40 atoms, 18 k-points): 10 to 11 s each on 16 vCPUs (AMD EPYC).", "r²SCAN DFPT permittivity and Born charges with their ground state (8 atoms, 120 k-points, further k-points of its own for the field's response): 20 s on 4 vCPUs (AMD EPYC).", "phono3py and FourPhonon, phonon Boltzmann transport with three-phonon scattering and randomly sampled four-phonon processes, after a fit of force constants to given forces (8 atoms, 1,530 three-phonon q-points): 4.4 min on 16 vCPUs (AMD EPYC).", "Together these used 3.1 vCPU-hours."]}}